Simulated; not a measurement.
{"formula": "KLiYF5", "space_group": "P2_1/c", "property": "point defect", "of": {"defect": "Li on Y's site"}, "method": {"name": "r²SCAN supercell at one k-point, searched from several starting structures in PBEsol, corrected for its size, and set against HSE06's band edges", "program": "VASP 6.6.1, with our DFT code for the band edges and the permittivity, and pydefect 0.10.1 for the correction"}, "notes": ["Charges from +2 to −2 were calculated, in a supercell of 96 atoms whose images lie 10.6 Å apart. There, at one mean-value k-point, away from Γ, VASP relaxed 19 defect structures with PBEsol, and then, with r²SCAN, the best at each charge that the defect held. A relaxation stops, often at its first step in the second functional, once it is predicted to gain under 4 meV more in the first or 8 meV in the second, and that gain is counted. One that runs out of steps may have up to 50 meV left. The size correction (after Kumagai and Oba) uses a static permittivity of 6.5 to 6.7 by axis.", "Each charge's spin was chosen at a k-point that splits degenerate levels, and in PBEsol unless another came close there, so a higher one may be the true one. Only the nearest neighbours are listed, so longer bonds may be left out.", "The remaining notes are on the crystal's structure and ground state.", "The gap of a halide in r²SCAN is typically 25 to 35% too narrow, by our tests."], "caution": "Some of these results are doubtful; see the notes after them.", "structure": {"cell": {"a": 6.447, "b": 11.697, "c": 6.269, "beta": 113.58}, "sites": [["K", "4e", 0.0551, 0.1508, 0.0408], ["Li", "4e", 0.4394, 0.745, 0.5391], ["Y", "4e", 0.3176, 0.5026, 0.18], ["F", "4e", 0.044, 0.5095, 0.8249], ["F", "4e", 0.276, 0.6966, 0.2218], ["F", "4e", 0.2908, 0.175, 0.7834], ["F", "4e", 0.3345, 0.5331, 0.549], ["F", "4e", 0.4619, 0.1058, 0.4627]], "relaxed_in": "r²SCAN", "starting_structure": "a measured one from the Crystallography Open Database"}, "values": {"stable_charges": null, "transition_levels": null, "formation_energy_with_fermi_level_at_valence_band_top_eV": null, "formation_energy_with_fermi_level_in_mid_gap_eV": null}, "ground_state": {"method": "r²SCAN", "program": "our DFT code", "energy_above_hull_meV_per_atom": 0, "magnetic_order": "none"}, "notes_on_the_results": {"notes": ["The band edges are HSE06's, by our DFT code, 9.6 eV apart. Aligned by the mean electrostatic potential, HSE06's valence-band top lies 1.06 eV below r²SCAN's, and its conduction-band bottom 0.31 eV above r²SCAN's, whose gap is 8.19 eV with the supercell's settings. Unless it is said below, a deep level stays put while those edges move, so its depth changes by that edge's shift.", "The defect's levels aren't settled, since at a charge of +2, 0 and −1 a run didn't finish or didn't settle.", "The study goes on without counting those runs of the defect, so none of the numbers below is settled. As the Fermi level rises through the gap, the defect's charge goes from +1 to −1, then −2. (+1/−1) isn't settled: it comes out 1.10 eV above the valence-band top and 8.47 eV below the conduction-band bottom, but would move towards the trapped hole's level by as much as that one is too deep, divided by its change of charge. The crossing (+1/−2) doesn't depend on that, and lies 2.15 eV above the valence-band top. (−1/−2) lies 4.27 eV above the valence-band top and 5.30 eV below the conduction-band bottom: its hole traps itself on a pair of F that were 2.57 Å apart. That comes from the closed shell's own orbital, counted from the band edge, which avoids the self-interaction that spreads such a carrier. This level moves with that edge, so HSE06's shift is no part of its depth.", "At a charge of −2, it has 3 F at 1.84 to 1.97 Å, where Y had 8 F at 2.20 to 2.32 Å (of which 5 F are now 2.52 to 3.21 Å away), and lies 0.6 Å off the site. At a charge of +1, with three unpaired electrons and 96% of the atoms' spin on six F, it has 5 F at 1.86 to 2.09 Å, where Y had 8 F at 2.20 to 2.32 Å (of which 3 F are now 2.69 to 2.97 Å away), and lies 0.7 Å off the site. At a charge of −1 the defect has the trapped hole. It is shared by two F, which close from 2.57 to 1.96 Å and hold 51% and 45% of its orbital.", "Formation energy, not settled: −0.96 eV with the Fermi level in mid-gap (2.14 eV at the valence-band top and −10.53 eV at the conduction-band bottom), under the conditions of growth that favour the defect most, with chemical potentials, counted from the elements at 0 K, of −5.25 eV for Li and −14.87 eV for Y, in equilibrium with F₂ gas at 1000 K and 1 bar, solid LiF from the Materials Project and solid K₂YF₅ from the Materials Project. Under the conditions that favour it least, it costs 9.94 eV more. Where the energy is below zero, the defect would form until it had moved the Fermi level.", "At a charge of −1 the defect can capture an electron from the conduction-band bottom, which frees 5.30 eV. Its luminescence isn't settled, since its levels aren't, so these numbers are only for information. The atoms then move, by 4.3 amu^½ Å in mass-weighted distance, and give 2.67 eV to phonons, so the emission peaks at 2.63 eV. Of that relaxation, 0.58 eV is the correction for the cell's size, mostly for the ions' polarisation beyond it. The motion and its forces are only those within the cell. By the forces that set off that motion, the phonons' mean energy is 56 meV, and so the Huang–Rhys factor is 48. That makes the band 0.91 eV wide at half its height in the cold, and 1.02 eV at 300 K. The two states' parabolas cross 0.65 eV up, which is the classical barrier to capture without light. Any error in HSE06's gap passes into these energies.", "At a charge of +2, 0 and −1 at least one starting structure didn't settle, or rearranged the whole cell, and is left out. The spin isn't settled, since with one unpaired electron the charge of +1 lies only about 0.02 eV higher than with three."], "on_the_method": {"known_error": "This sort of defect wasn't checked systematically, but donors' levels deeper than 0.1 eV were 0.4 eV from measured ones on average, and anion vacancies' 0.6 eV; formation energies were 0.5 eV off for Schottky and Frenkel pairs, nearly all in halides, and a like calculation of neutral oxygen vacancies was 0.8 eV off."}}, "run_times": {"this_property": ["Our DFT code, r²SCAN single point (32 atoms, 24 k-points): 24 s on 4 vCPUs (Intel Xeon).", "Our DFT code, HSE06 single point with band energies (32 atoms, 12 k-points, bands at 3 k-points): 2.0 min on 16 vCPUs (Intel Xeon).", "Our DFT code, r²SCAN single point with band energies (32 atoms, 48 k-points, bands at 4 k-points): 14 s on 16 vCPUs (Intel Xeon).", "Our DFT code, r²SCAN DFPT Γ-point phonons, permittivity and Born charges with their ground state (32 atoms, 24 k-points, further k-points of its own for the field's response): 87 s on 16 vCPUs (AMD EPYC).", "pydefect, finite-size charge corrections, 25 runs: 2 to 3 s each on 4 vCPUs, summing to 56 s.", "Its runs, timed or not, include those on the perfect crystal, and any on an element, but not those behind its hull of competing phases."]}}